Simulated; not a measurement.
{"formula": "ZnCrO4", "space_group": "Cmcm", "property": "lattice thermal conductivity", "of": {"temperature_K": 300}, "method": {"name": "the phonons' Boltzmann equation with three-phonon, four-phonon and isotope scattering, and wave-like tunnelling between branches, on forces from r²SCAN", "program": "The DFT code, phono3py 4.13 and FourPhonon 1.3, with our own scripts for the force constants", "known_error": "In our test of r²SCAN near 300 K on 44 crystals that are bonded in three dimensions, it lay typically 13% above single crystals' measured values and 50% above polycrystals', and one in ten was off by a factor of 2."}, "notes": ["The crystal is taken as perfectly ordered, and any mixing of its elements on one kind of site, as in a solid solution, would usually lower the conductivity, and greatly if their masses differ widely.", "The conductivity is a mean over directions, for the perfect lattice as it is at 0 K, whether or not that survives to this temperature.", "The force constants were fitted to the forces in 118 randomly displaced supercells, with Born charges found by perturbation theory with r²SCAN.", "The strongest bonds set the cubic forces' share, which says little of a loosely held atom.", "The carriers' medians are weighted by the heat that each mode carries, and that of the free path needn't be the product of the other two. These medians follow whichever modes still carry the heat, so more scattering can raise them.", "Branches are counted from the lowest at each wavevector.", "The phonons' mesh has 630 wavevectors, and a listed mode's share of the heat is that of all its equivalent wavevectors together. The modes nearest Γ also stand for the longer waves that the mesh misses, so their shares, and those of the lowest frequencies, depend on the mesh.", "Tunnelling between branches is in the conductivity, and is left out of the shares of the heat and of the medians.", "An element's sites are numbered in the order in which the structure lists them.", "Wavevectors q are in the reciprocal axes of the conventional cell.", "The remaining notes are on the crystal's structure and ground state.", "The gap in r²SCAN is typically 20 to 30% too narrow, by our tests."], "values": {"conductivity_W_per_m_K": 4.5, "conductivity_by_axis_W_per_m_K": {"a": 6.0, "b": 3.9, "c": 3.7}, "isotopically_pure_conductivity_W_per_m_K": 4.6, "conductivity_in_100_nm_grains_W_per_m_K": 3.5, "conductivity_by_axis_within_one_100_nm_grain_W_per_m_K": {"a": 4.6, "b": 3.0, "c": 2.9}, "frequency_below_which_heat_is_carried_in_100_nm_grains_cm-1": {"50%": 86, "90%": 214}, "percent_of_heat_by_the_lowest_three_branches_in_100_nm_grains": 70, "lattice_thermal_diffusivity_mm2_per_s": 1.8, "isochoric_heat_capacity_MJ_per_m3_K": 2.54, "heat_carriers": {"median_free_path_nm": 18, "median_speed_km_per_s": 2.9, "median_lifetime_ps": 5.5, "percent_of_heat_capacity_that_carries_half_the_heat": 1.4}, "frequency_below_which_heat_is_carried_cm-1": {"50%": 72, "90%": 191}, "percent_of_heat_by_frequency_cm-1": {"0 to 50": 30, "50 to 100": 42, "100 to 150": 13, "150 to 200": 6, "200 to 250": 4, "250 to 300": 1, "over 300": 4}, "percent_of_heat_by_branch": {"1": 25, "2": 25, "3": 26, "4": 3, "5": 4, "6": 2, "7 to 36": 15}, "modes_that_carry_the_most_heat": [{"branch": 3, "at": "q = (1/9, 0, 0)", "equivalent_wavevectors": 2, "frequency_cm-1": 48, "speed_km_per_s": 6.9, "lifetime_ps": 21, "percent_of_heat": 3.4}, {"branch": 3, "at": "q = (0, 1/5, 0)", "equivalent_wavevectors": 2, "frequency_cm-1": 43, "speed_km_per_s": 5.1, "lifetime_ps": 28, "percent_of_heat": 3.2}, {"branch": 2, "at": "q = (1/9, 0, 1/7)", "equivalent_wavevectors": 4, "frequency_cm-1": 32, "speed_km_per_s": 3.1, "lifetime_ps": 48, "percent_of_heat": 3.0}, {"branch": 3, "at": "q = (1/9, 1/5, 0)", "equivalent_wavevectors": 4, "frequency_cm-1": 62, "speed_km_per_s": 6.1, "lifetime_ps": 12, "percent_of_heat": 3.0}, {"branch": 1, "at": "q = (1/9, 0, 0)", "equivalent_wavevectors": 2, "frequency_cm-1": 20, "speed_km_per_s": 3.1, "lifetime_ps": 58, "percent_of_heat": 1.9}, {"branch": 3, "at": "q = (0, 0, 1/7)", "equivalent_wavevectors": 2, "frequency_cm-1": 37, "speed_km_per_s": 4.7, "lifetime_ps": 20, "percent_of_heat": 1.8}, {"branch": 3, "at": "q = (1/9, 1/5, 1/7)", "equivalent_wavevectors": 8, "frequency_cm-1": 72, "speed_km_per_s": 5.4, "lifetime_ps": 4.9, "percent_of_heat": 1.8}, {"branch": 2, "at": "q = (1/9, 1/5, 1/7)", "equivalent_wavevectors": 8, "frequency_cm-1": 42, "speed_km_per_s": 3.1, "lifetime_ps": 14, "percent_of_heat": 1.8}], "heat_capacity_weighted_anharmonic_linewidth_percent_of_frequency": 3.1, "cubic_forces_at_classical_thermal_displacements_percent_of_harmonic": 14, "four_phonon_percent_of_heat_carrying_phonons_scattering": 8, "tunnelling_percent_of_conductivity": 8}, "structure": {"cell": {"a": 5.503, "b": 8.281, "c": 6.279}, "sites": [["Zn", "4a", 0, 0, 0], ["Cr", "4c", 0, 0.3587, 0.25], ["O", "8f", 0, 0.2461, 0.0412], ["O", "8g", 0.2481, 0.974, 0.25]], "relaxed_in": "r²SCAN", "starting_structure": "a calculated one from the Materials Project"}, "ground_state": {"method": "r²SCAN", "program": "dft", "energy_above_hull_meV_per_atom": 0, "magnetic_order": "none"}, "notes_on_the_results": {"notes": ["The conductivity would be 9% higher without four-phonon scattering, and 1% higher in the relaxation-time approximation.", "Our own correction for the longest sound waves, which phono3py's mesh samples poorly, gives 12% of the conductivity.", "The grains' walls are taken to scatter every phonon. The conductivity in grains includes 0.35 W/(m K) of tunnelling, which was calculated again with the walls' scattering added to the modes' widths. The values by axis within one grain include tunnelling.", "Tunnelling isn't calculated again for the mean values without four-phonon scattering and with one isotope of each element, but is held at 0.35 W/(m K).", "By the fitted force constants, the lowest optical mode at Γ is 121 cm⁻¹, with 70% of its kinetic energy on Zn and 28% on O (27% on O1); and the lowest mode of the waves that double the cell, at q = (0, 0, 1/2), is 79 cm⁻¹, moving the atoms mostly along b, with 42% of its kinetic energy on Zn, 32% on O (17% on O1 and 16% on O2) and 26% on Cr. A mode can be low because its atoms are heavy, so these shares needn't show which atom is held most loosely.", "A separate calculation of its harmonic spectrum, by frozen waves, found no imaginary mode at its own wavevectors."]}, "run_times": {"this_property": ["Drawing of randomly displaced supercells: 2 s on 4 vCPUs (AMD EPYC).", "r²SCAN single point, 108 runs: from 11 s (36 atoms, 6 k-points) to 29 s (60 atoms, 6 k-points) on 4 vCPUs (AMD EPYC), summing to 35 min.", "r²SCAN single point, 14 runs: from 8 s (60 atoms, 2×2×2 k-mesh) to 18 s (60 atoms, 12 k-points) on 16 vCPUs (AMD EPYC), summing to 2.6 min.", "r²SCAN DFPT permittivity and Born charges with their ground state (12 atoms, 128 k-points, further k-points of its own for the field's response): 10 s on 16 vCPUs (AMD EPYC).", "phono3py and FourPhonon, phonon Boltzmann transport with three-phonon scattering and randomly sampled four-phonon processes, after a fit of force constants to given forces (12 atoms, 630 three-phonon q-points): 3.1 min on 16 vCPUs (AMD EPYC).", "Together these used 3.9 vCPU-hours."]}}